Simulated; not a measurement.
{"material": "amorphous W₆₁Co₃₉", "nominal_atomic_percent": {"Co": 39.0, "W": 61.0}, "how_its_cells_were_made": "The learned potential PET-OMat-S 1.0 cooled 6 melts of about 100 atoms (starting temperature 2500 to 2700 K) at 20 to 21 K/ps, with its pressure corrected to DFT's, to 45% of their starting temperature, and then to 300 K in a few ps. VASP, in r²SCAN at one k-point, with collinear spin from a ferromagnetic start, then relaxed each glass's atoms and volume at 0 K. So fast a quench leaves more disorder than a real glass has, and the composition may really crystallise or unmix.", "cell": "Number 2 of 6. One cell's values scatter about the glass's.", "atoms_in_the_cell": {"Co": 40, "W": 62}, "structure": {"method": "A learned potential's quench, relaxed in r²SCAN by VASP.", "cubic_cell_side_angstrom": 11.268, "positions_angstrom": {"Co": [[3.2, 8.17, 3.51], [4.95, 0.37, 10.36], [6.33, 7.33, 1.16], [3.13, 1.46, 0.51], [4.75, 9.81, 8.63], [6.73, 10.41, 6.67], [4.11, 10.52, 3.78], [5.17, 6.77, 3.19], [9.77, 10.74, 0.7], [7.67, 3.54, 0.45], [6.37, 5.76, 8.22], [8.37, 6.3, 9.53], [1.98, 10.03, 4.48], [11.02, 4.59, 5.94], [6.27, 5.22, 10.57], [3.62, 2.99, 6.86], [1.26, 8.58, 0.13], [5.02, 3.67, 8.96], [5.12, 9.56, 0.06], [11.08, 6.95, 6.28], [4.44, 5.13, 6.98], [7.95, 4.06, 4.8], [1.5, 7.63, 2.12], [10.16, 2.62, 9.02], [10.9, 3.94, 3.73], [8.12, 1.07, 1.85], [2.78, 10.72, 10.22], [10.66, 0.82, 7.22], [11.19, 11.03, 4.71], [5.27, 9.03, 2.43], [10.12, 4.44, 10.94], [7.19, 5.44, 3.08], [2.38, 9.82, 7.95], [9.04, 10.08, 7.95], [3.88, 7.32, 0.94], [6.95, 1.67, 5.57], [2.45, 4.36, 8.85], [3.74, 6.33, 5.03], [1.07, 0.6, 8.8], [9.92, 2.16, 0.27]], "W": [[8.94, 1.91, 4.11], [3.45, 4.06, 11.22], [5.49, 4.89, 1.54], [3.01, 5.49, 2.49], [8.81, 8.49, 5.62], [7.96, 1.25, 8.01], [2.25, 0.93, 3.11], [10.93, 5.09, 8.56], [0.22, 9.57, 9.52], [5.59, 8.61, 5.01], [1.16, 3.35, 1.77], [9.16, 3.81, 2.2], [6.15, 7.7, 10.02], [9.41, 6.1, 4.1], [3.3, 8.38, 10.01], [2.37, 3.53, 4.73], [6.46, 3.65, 6.89], [8.67, 8.85, 10.34], [5.08, 4.32, 4.43], [4.39, 7.63, 7.37], [9.85, 7.79, 8.15], [0.98, 2.89, 7.45], [0.94, 0.49, 0.31], [7.36, 9.93, 1.15], [10.63, 6.96, 10.59], [9.32, 3.02, 6.72], [4.56, 1.56, 4.91], [3.88, 2.84, 2.43], [1.14, 5.96, 4.24], [3.08, 10.01, 1.43], [0.98, 2.95, 10.35], [5.26, 1.11, 7.7], [7.67, 8.03, 3.24], [8.88, 11.25, 5.8], [1.38, 7.35, 8.52], [0.55, 10.05, 2.28], [3.14, 1.86, 9.17], [5.49, 2.56, 11.21], [2.17, 0.74, 6.33], [10.76, 1.32, 2.37], [2.18, 8.1, 5.88], [6.56, 2.62, 3.0], [9.9, 8.25, 1.54], [8.39, 6.1, 0.83], [7.14, 8.16, 7.64], [7.67, 1.21, 10.78], [2.0, 5.47, 6.76], [6.57, 6.28, 5.57], [8.75, 5.68, 6.92], [6.74, 10.94, 3.97], [1.6, 5.76, 11.07], [6.92, 10.47, 9.32], [0.18, 9.66, 6.78], [11.13, 5.81, 1.87], [4.15, 10.37, 6.22], [9.25, 10.38, 3.23], [5.22, 0.49, 1.85], [4.09, 6.0, 9.45], [9.91, 0.33, 9.71], [0.23, 2.08, 5.01], [11.04, 8.27, 4.1], [8.0, 3.89, 9.21]]}}, "density": {"method": "The volume that VASP's r²SCAN gave after the learned potential's quench.", "known_error": "Against 31 measured amorphous metals it was 3% high on average, and its root-mean-square error in a change was 9%.", "g_per_cm3": 16.0}}